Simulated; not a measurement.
{"formula": "MgZr3Mn2", "space_group": "P4/mmm", "property": "Bader charges", "method": {"name": "r²SCAN, with Bader's analysis of the density", "program": "our DFT code", "known_error": "In our tests on over 100 crystals, our DFT code's and VASP's mean charges of an element differed by 0.01 e in the median, and by about 0.3 e at most, in perchlorates, where our DFT code's match a calculation with all the electrons."}, "notes": ["Sites are numbered by element in the order of the structure's list, and are given only where an element's atoms differ by 0.05 e or more.", "A Bader charge is not an oxidation state: in a salt it's usually smaller, and in an alloy it also counts how the atoms share the space.", "Our own script averages the atoms' charges, and gives any maximum of the density on a bond between two like atoms of a non-metal or metalloid to those atoms.", "Electrons between the atoms, as in an electride, count as an atom's unless the density has a maximum there.", "The remaining notes are on the crystal's structure and ground state.", "r²SCAN can give a metal moments that are too large, or that the real one lacks, and can choose the wrong order.", "r²SCAN's large moments on Mn made several metals' volumes over 5% too large in our tests."], "caution": "The crystal's structure or ground state is in some doubt; see the notes after the results.", "values": {"mean_charges_e": {"Mg": 1.15, "Zr": 0.19, "Mn": -0.85}, "charges_of_unlike_sites_e": {"Zr1": 0.77, "Zr2": -0.11}, "mean_basin_volumes_Å3": {"Mg": 10.1, "Zr": 23.8, "Mn": 20.4}}, "structure": {"cell": {"a": 3.069, "c": 12.984}, "sites": [["Mg", "1a", 0, 0, 0], ["Zr", "1d", 0.5, 0.5, 0.5], ["Zr", "2h", 0.5, 0.5, 0.1947], ["Mn", "2g", 0, 0, 0.3437]], "relaxed_in": "r²SCAN", "starting_structure": "a calculated one from the Alexandria database"}, "ground_state": {"method": "r²SCAN", "program": "our DFT code", "energy_above_hull_meV_per_atom": 86, "magnetic_order": "ferrimagnetic", "kind_of_order_is_decided_in_this_method": false}, "notes_on_the_results": {"notes": ["The remaining notes are on the crystal's structure and ground state.", "The crystal's relaxation moved far from the starting structure.", "The magnetic order is undecided, since the lowest states are too close to rank with confidence."]}, "run_times": {"this_property": ["Our DFT code, r²SCAN single point with Bader charges (6 atoms, 784 k-points, spin-polarised): 43 s on 4 vCPUs (AMD EPYC)."]}}